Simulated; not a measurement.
{"formula": "CuNbTe2", "space_group": "P2_1/m", "property": "vacancy", "of": {"defect": "Cu vacancy", "charge": 0}, "method": {"name": "r²SCAN supercell, relaxed in a fixed cell", "program": "dft", "known_error": "In 25 pure metals the vacancy's energy was 0.3 eV from the measured one on average and up to 1.1 eV off; no alloy or metallic compound was checked, and of magnetic compounds only two oxides, whose O vacancies were 0.3 and 0.9 eV too high."}, "notes": ["It is in a supercell of 48 atoms that repeats every 10.3 Å.", "The values leave out spin–orbit coupling."], "caution": "Some of these results are doubtful; see the notes after them.", "values": {"formation_energy_with_its_atom_put_in_its_element_eV": 0.01, "the_same_with_no_atom_moved_eV": 0.09, "element_as": "fcc Cu (space group Fm-3m)", "change_of_net_moment_muB": 0.0}, "structure": {"cell": {"a": 6.784, "b": 3.851, "c": 7.32, "beta": 108.41}, "sites": [["Cu", "2e", 0.1032, 0.25, 0.092], ["Nb", "2e", 0.3262, 0.25, 0.5059], ["Te", "2e", 0.506, 0.25, 0.2134], ["Te", "2e", 0.9941, 0.25, 0.7088]], "relaxed_in": "r²SCAN", "starting_structure": "a calculated one from the Materials Project"}, "ground_state": {"method": "r²SCAN", "program": "dft", "energy_above_hull_meV_per_atom": 24, "magnetic_order": "none"}, "notes_on_the_results": {"notes": ["Relaxing moves the nearest atoms: 2 Cu by 0.06 Å inwards; 4 Te by 0.05 Å inwards on average; 1 Nb by 0.03 Å outwards.", "A learned potential (PET-OMat) gave DFT its first guess, and found no other low minimum by pushing the atoms around this vacancy.", "The crystal lies above a mixture that has elemental Cu, so Cu's chemical potential in it may be above the element's, which would raise the energy by as much."]}, "run_times": {"this_property": ["The learned potential PET-OMat, relaxations of a supercell with a vacancy (47 atoms, 1 defect position): 26 s on 16 vCPUs (AMD EPYC).", "r²SCAN relaxation in a fixed cell, 2 runs (18 k-points, 5 steps): 55 s (47 atoms) and 63 s (48 atoms) on 16 vCPUs (AMD EPYC).", "r²SCAN single point, 4 runs (47 atoms): from 38 s (18 k-points) to 3.8 min (150 k-points) on 16 vCPUs (AMD EPYC), summing to 7.1 min.", "r²SCAN single point, 2 runs (8 atoms): 19 s (108 k-points) and 1.9 min (900 k-points) on 4 vCPUs (Intel Xeon 6975P-C).", "Together these used 2.7 vCPU-hours.", "Its runs, timed or not, include those on the perfect crystal, but not any shared ones behind its element's energy."]}}